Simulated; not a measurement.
{"formula": "CaCuP2O7", "space_group": "P-1", "property": "Bader charges", "method": {"name": "r²SCAN+U (U = 3 eV on Cu), with Bader's analysis of the density", "program": "our DFT code", "known_error": "In our tests on over 100 crystals, our DFT code's and VASP's mean charges of an element differed by 0.01 e in the median, and by about 0.3 e at most, in perchlorates, where our DFT code's match a calculation with all the electrons."}, "notes": ["Sites are numbered by element in the order of the structure's list, and are given only where an element's atoms differ by 0.05 e or more.", "A Bader charge is not an oxidation state: in a salt it's usually smaller, and in an alloy it also counts how the atoms share the space.", "Our own script averages the atoms' charges, and gives any maximum of the density on a bond between two like atoms of a non-metal or metalloid to those atoms.", "The remaining notes are on the crystal's structure and ground state.", "In our tests on ten oxides and oxychlorides of divalent Cu, the gap in r²SCAN with a U missed measured ones by 0.4 eV on average, and was from 1.0 too narrow to 0.4 too wide.", "r²SCAN+U can choose the wrong magnetic order, or give one to a crystal that really has none."], "structure": {"cell": {"a": 6.174, "b": 6.383, "c": 7.004, "alpha": 82.26, "beta": 89.17, "gamma": 68.22}, "sites": [["Ca", "2i", 0.2171, 0.2658, 0.3758], ["Cu", "2i", 0.2302, 0.8876, 0.8354], ["P", "2i", 0.2567, 0.7777, 0.3718], ["P", "2i", 0.3376, 0.3496, 0.8805], ["O", "2i", 0.1002, -0.0119, 0.2365], ["O", "2i", 0.1381, 0.6234, 0.4603], ["O", "2i", 0.1655, 0.594, 0.8732], ["O", "2i", 0.2481, 0.1974, 0.7844], ["O", "2i", 0.3747, 0.8612, 0.5173], ["O", "2i", 0.4489, 0.6239, 0.2428], ["O", "2i", 0.4405, 0.2452, 0.0849]], "relaxed_in": "r²SCAN+U (U = 3 eV on Cu)", "starting_structure": "a calculated one from the Materials Project"}, "values": {"mean_charges_e": {"Ca": 1.68, "Cu": 1.34, "P": 3.88, "O": -1.54}, "charges_of_unlike_sites_e": {"O1": -1.51, "O2": -1.57, "O3": -1.5, "O4": -1.51, "O5": -1.56, "O6": -1.63, "O7": -1.51}, "mean_basin_volumes_Å3": {"Ca": 12.0, "Cu": 10.2, "P": 2.8, "O": 14.2}}, "ground_state": {"method": "r²SCAN+U", "program": "our DFT code", "energy_above_hull_meV_per_atom": 13, "magnetic_order": "antiferromagnetic"}, "notes_on_the_results": {"notes": ["The remaining notes are on the crystal's structure and ground state.", "The crystal lies 13 meV per atom above another structure of this formula, a measured one (COD 1001428) in space group P2_1/c."]}, "run_times": {"this_property": ["Our DFT code, r²SCAN+U single point with Bader charges (44 atoms, 84 k-points, spin-polarised): 2.4 min on 16 vCPUs (AMD EPYC)."]}}